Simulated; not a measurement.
{"property": "binding energies and charge levels of a defect pair", "host": "diamond", "formula": "C", "space_group": "Fd-3m", "defect": "Mg on a site of C next to a vacancy of C", "symbol": "Mg_C–v_C", "method": "The defects' values and the gaps are calculated by DFT, and not measured. The main ones are the hybrid HSE06's, with r²SCAN's beside them where those were obtained. The program is the DFT code, a plane-wave PAW code, at 420 eV, with one mean-value k-point in each supercell. In every functional the cell is held at r²SCAN's lattice, and the host's sites and the distances between them are r²SCAN's. At each charge r²SCAN relaxed many starts in the small cell (sites, bonds made or broken, spins and random moves), and the best of those in the main cell. HSE06 then relaxed the best few at the charges that might be stable, with further starts where a carrier might settle on one atom. In the main cell the lowest states' energies add r²SCAN's change from that k-point to a 2×2×2 mesh. Charged cells have Kumagai and Oba's correction (Phys. Rev. B 89, 195205), by our own code, with the static permittivity. Band edges are the perfect crystal's in the same functional, a hybrid's from a coarse mesh plus r²SCAN's change to a fine one, and they aren't shifted to the measured gap. As a check of the size, r²SCAN's lowest structures were relaxed again in the large cell. There is no spin–orbit coupling, dispersion term or vibrational energy. Each run's spin is collinear and fixed. Open shells with no net spin were tried only on dangling bonds in a covalent crystal, or where some moments had turned over by themselves. Holes on separate anions were mostly tried only with parallel spins, so their net spin is undecided.", "known_error": "Against 60 measured levels of pairs, most of them in Si and none a deep one in an oxide, this method's HSE06 missed by 0.09 eV on average and by at most 0.42, so close levels or spins may be in the wrong order, and 14 of the 60 came out metastable or at or beyond a band's edge. Against 18 measured binding energies HSE06 missed by 0.21 eV on average and by at most 0.74, nearly always binding too strongly. Other functionals' values weren't checked against measurements. Levels in wide-gap oxides and nitrides are probably less sure, since they move with the share of exact exchange. The large cell moved about 95% of r²SCAN's levels and bindings by 0.09 eV or less, though it tends to move a layered host's further. Searching 61 defects again, with three times the random moves, found a lower state in HSE06 for 5 of them, by 0.2 to 0.5 eV, and at 7 of 183 stable charges.", "definitions": "The two parts are nearest neighbours of their kinds of site, and an interstitial lies beside its partner or on an atom beside it. A binding energy is the separate parts' energy less the pair's, so it's positive where they attract. At a fixed charge the parts share it in the cheapest way that their counted states allow, which may leave a hole (h⁺) or an electron (e⁻) to the crystal. At a given Fermi level each has its own stable charge, and electrons come and go at that level. A neutral defect is the lowest of its neutral state and its charged ones with their carriers given to the crystal, at the band's edge or self-trapped. Each charge has the lowest sites, shape and spin that were found for it, so a level may join states on unlike sites. Levels are thermodynamic. Stable charges, structures and unlabelled values are HSE06's. A level at or just beyond an edge is of a localised state, and may lie inside the real gap, above all where HSE06's is too narrow. Another functional's values are for the same charges, from its own valence band, and may lie outside its own gap. They're left out where no such state was obtained in it, or its lowest isn't counted. A state isn't counted if a carrier has over 30% of its weight spread on the far half of the atoms, so shallow, hydrogen-like levels are missing, and such a donor or acceptor shows as charged across the gap. Nor is one in which the host breaks down at an extreme charge, by joining its anions with more holes than the parts bring or by further atoms leaving their sites, though most that have a milder charge's shape do count, as do most pairs with v_O at +2. Such states weren't searched in full. A state's energy is its cell's less the perfect cell's, with its electrons exchanged at the valence band's top and no reservoir for its atoms. Its nearest atoms are in Å from its middle. An atom's moment is the spin in its share of the cell, which can be a neighbour's dangling bond's. A small v is a vacancy.", "notes_with_values_in_HSE06_unless_they_name_another_method": ["Some of these results are doubtful; see the notes after them."], "band_gap_eV": {"HSE06": 5.3, "r2SCAN": 4.36}, "binding_energies": {"at_fixed_charge": [{"reaction": "Mg_C(+1) + v_C(0) → Mg_C–v_C(+1)", "binding_eV": {"HSE06": 7.93, "r2SCAN": 7.81, "r2SCAN_in_the_large_cell": 7.81}}, {"reaction": "Mg_C(0) + v_C(0) → Mg_C–v_C(0)", "binding_eV": {"HSE06": 8.89, "r2SCAN": 8.65, "r2SCAN_in_the_large_cell": 8.63}}, {"reaction": "Mg_C(-1) + v_C(0) → Mg_C–v_C(-1)", "binding_eV": {"HSE06": 8.65, "r2SCAN": 8.48, "r2SCAN_in_the_large_cell": 8.46}}, {"reaction": "Mg_C(-1) + v_C(-1) → Mg_C–v_C(-2)", "binding_eV": {"HSE06": 7.82, "r2SCAN": 7.76, "r2SCAN_in_the_large_cell": 7.73}}, {"reaction": "Mg_C(-2) + v_C(-1) → Mg_C–v_C(-3)", "binding_eV": {"HSE06": 6.5, "r2SCAN": 6.47, "r2SCAN_in_the_large_cell": 6.43}}, {"reaction": "Mg_C(-2) + v_C(-2) → Mg_C–v_C(-4)", "binding_eV": {"HSE06": 6.23, "r2SCAN": 6.06, "r2SCAN_in_the_large_cell": 6.0}}], "by_fermi_level_in_HSE06": [{"fermi_level": "the valence band's top", "reaction": "Mg_C(+1) + v_C(+2) + 2 e⁻ → Mg_C–v_C(+1)", "binding_eV": {"HSE06": 6.9}}, {"fermi_level": "mid-gap", "reaction": "Mg_C(-1) + v_C(-1) → Mg_C–v_C(-1) + e⁻", "binding_eV": {"HSE06": 8.24}}, {"fermi_level": "the conduction band's bottom", "reaction": "Mg_C(-2) + v_C(-2) → Mg_C–v_C(-4)", "binding_eV": {"HSE06": 6.23}}], "between_neutral_defects_in_HSE06": {"binding_eV": {"HSE06": 8.89}, "with_their_carriers_in_the_crystal": []}}, "stable_charges_in_HSE06": [1, 0, -1, -2, -3, -4], "charge_transition_levels": [{"transition": "(+1/0)", "above_valence_band_eV": {"HSE06": 0.36, "r2SCAN": 0.05, "r2SCAN_in_the_large_cell": 0.07}, "below_conduction_band_in_HSE06_eV": 4.94}, {"transition": "(0/-1)", "above_valence_band_eV": {"HSE06": 2.34, "r2SCAN": 1.85, "r2SCAN_in_the_large_cell": 1.86}, "below_conduction_band_in_HSE06_eV": 2.97}, {"transition": "(-1/-2)", "above_valence_band_eV": {"HSE06": 3.07, "r2SCAN": 2.51, "r2SCAN_in_the_large_cell": 2.52}, "below_conduction_band_in_HSE06_eV": 2.23}, {"transition": "(-2/-3)", "above_valence_band_eV": {"HSE06": 4.25, "r2SCAN": 3.79, "r2SCAN_in_the_large_cell": 3.81}, "below_conduction_band_in_HSE06_eV": 1.06}, {"transition": "(-3/-4)", "above_valence_band_eV": {"HSE06": 5.06, "r2SCAN": 4.62, "r2SCAN_in_the_large_cell": 4.62}, "below_conduction_band_in_HSE06_eV": 0.24}], "parts_alone": {"Mg_C": {"stable_charges_in_HSE06": [1, 0, -1, -2], "charge_transition_levels": [{"transition": "(+1/0)", "above_valence_band_eV": {"HSE06": 1.32, "r2SCAN": 0.88, "r2SCAN_in_the_large_cell": 0.88}, "below_conduction_band_in_HSE06_eV": 3.99}, {"transition": "(0/-1)", "above_valence_band_eV": {"HSE06": 2.1, "r2SCAN": 1.68, "r2SCAN_in_the_large_cell": 1.69}, "below_conduction_band_in_HSE06_eV": 3.2}, {"transition": "(-1/-2)", "above_valence_band_eV": {"HSE06": 2.92, "r2SCAN": 2.5, "r2SCAN_in_the_large_cell": 2.5}, "below_conduction_band_in_HSE06_eV": 2.38}]}, "v_C": {"stable_charges_in_HSE06": [2, 1, 0, -1, -2], "charge_transition_levels": [{"transition": "(+2/+1)", "above_valence_band_eV": {"HSE06": 0.28, "r2SCAN": -0.13, "r2SCAN_in_the_large_cell": -0.12}, "below_conduction_band_in_HSE06_eV": 5.02}, {"transition": "(+1/0)", "above_valence_band_eV": {"HSE06": 0.75, "r2SCAN": 0.38, "r2SCAN_in_the_large_cell": 0.4}, "below_conduction_band_in_HSE06_eV": 4.55}, {"transition": "(0/-1)", "above_valence_band_eV": {"HSE06": 2.24, "r2SCAN": 1.79, "r2SCAN_in_the_large_cell": 1.8}, "below_conduction_band_in_HSE06_eV": 3.06}, {"transition": "(-1/-2)", "above_valence_band_eV": {"HSE06": 4.79, "r2SCAN": 4.21, "r2SCAN_in_the_large_cell": 4.19}, "below_conduction_band_in_HSE06_eV": 0.52}]}}, "states": [{"method": "HSE06, with r²SCAN's change to the finer mesh in its energy", "charge": 3, "stable_for_fermi_levels_eV": null, "net_spin_μB": 1, "structure": "One Mg lies about midway between a 4-fold site of C and a 4-fold site of C, both empty, with 12 C at 2.09 to 2.63 Å. Its largest moments, in μB, are 0.43 on C, 0.37 on C and -0.23 on C.", "energy_eV": {"HSE06": -1411.545}, "of_which_Kumagai_Oba_correction_eV": 2.291}, {"method": "HSE06, with r²SCAN's change to the finer mesh in its energy", "charge": 2, "stable_for_fermi_levels_eV": null, "net_spin_μB": 2, "structure": "One Mg lies about midway between a 4-fold site of C and a 4-fold site of C, both empty, with 12 C at 2.08 to 2.64 Å. Its largest moments, in μB, are 0.48 on C, 0.44 on C, 0.39 on C, 0.30 on C, -0.20 on C and 0.12 on Mg.", "energy_eV": {"HSE06": -1412.535}, "of_which_Kumagai_Oba_correction_eV": 1.012}, {"method": "HSE06, with r²SCAN's change to the finer mesh in its energy", "charge": 1, "stable_for_fermi_levels_eV": [0.0, 0.36], "net_spin_μB": 1, "structure": "One Mg lies about midway between a 4-fold site of C and a 4-fold site of C, both empty, with 12 C at 2.06 to 2.65 Å. Its largest moments, in μB, are -0.47 on C, 0.45 on C, 0.42 on C, 0.40 on C, -0.37 on C and 0.26 on C. With opposed moments it may be a broken-symmetry stand-in, in which case the true spin state and the gaps to other spins may differ.", "energy_eV": {"HSE06": -1412.795}, "of_which_Kumagai_Oba_correction_eV": 0.235, "nearest_atoms": ["Mg 0.00 0.00 0.00", "C 0.53 1.41 -1.41", "C -1.43 -0.55 -1.40", "C -1.43 1.41 0.56", "C 1.42 0.51 1.49", "C 1.43 -1.48 -0.51", "C -0.53 -1.47 1.48"], "next_state_found": {"method": "HSE06, with r²SCAN's change to the finer mesh in its energy", "higher_by_eV": {"HSE06": 0.09}, "net_spin_μB": 3, "structure": "One Mg lies about midway between a 4-fold site of C and a 4-fold site of C, both empty, with 12 C at 2.09 to 2.65 Å. Its largest moments, in μB, are 0.51 on C, 0.51 on C, 0.28 on C, 0.27 on C, 0.27 on C and 0.26 on C."}}, {"method": "HSE06, with r²SCAN's change to the finer mesh in its energy", "charge": 0, "stable_for_fermi_levels_eV": [0.36, 2.34], "net_spin_μB": 0, "structure": "One Mg lies about midway between a 4-fold site of C and a 4-fold site of C, both empty, with 12 C at 2.08 to 2.65 Å. Its largest moments, in μB, are -0.44 on C, -0.44 on C, 0.44 on C, 0.44 on C, 0.44 on C and -0.44 on C. With opposed moments it may be a broken-symmetry stand-in, in which case the true spin state and the gaps to other spins may differ.", "energy_eV": {"HSE06": -1412.433}, "of_which_Kumagai_Oba_correction_eV": 0, "nearest_atoms": ["Mg 0.00 0.00 0.00", "C 1.43 -1.42 0.53", "C -0.53 -1.42 -1.43", "C -1.43 -0.53 1.43", "C 0.53 1.43 1.42", "C -1.43 1.43 -0.53", "C 1.43 0.53 -1.43"], "next_state_found": {"method": "HSE06, with r²SCAN's change to the finer mesh in its energy", "higher_by_eV": {"HSE06": 0.15}, "net_spin_μB": 4, "structure": "One Mg lies about midway between a 4-fold site of C and a 4-fold site of C, both empty, with 12 C at 2.09 to 2.65 Å. Its largest moments, in μB, are 0.47 on C, 0.47 on C, 0.45 on C, 0.45 on C, 0.45 on C and 0.45 on C."}}, {"method": "HSE06, with r²SCAN's change to the finer mesh in its energy", "charge": -1, "stable_for_fermi_levels_eV": [2.34, 3.07], "net_spin_μB": 3, "structure": "One Mg lies about midway between a 4-fold site of C and a 4-fold site of C, both empty, with 12 C at 2.06 to 2.66 Å. Its largest moments, in μB, are 0.44 on C, 0.44 on C, 0.39 on C, 0.39 on C, 0.24 on C and 0.24 on C.", "energy_eV": {"HSE06": -1410.095}, "of_which_Kumagai_Oba_correction_eV": 0.34, "nearest_atoms": ["Mg 0.00 0.00 0.00", "C 1.41 -0.54 -1.40", "C -1.41 0.54 1.40", "C 0.53 -1.44 1.40", "C -0.53 1.44 -1.40", "C 1.41 1.44 0.53", "C -1.41 -1.44 -0.53"], "next_state_found": {"method": "HSE06, with r²SCAN's change to the finer mesh in its energy", "higher_by_eV": {"HSE06": 0.04}, "net_spin_μB": 1, "structure": "One Mg lies about midway between a 4-fold site of C and a 4-fold site of C, both empty, with 6 C at 2.02 to 2.11 Å. Its largest moments, in μB, are 0.45 on C, 0.44 on C, 0.40 on C, -0.33 on C and -0.30 on C. With opposed moments it may be a broken-symmetry stand-in, in which case the true spin state and the gaps to other spins may differ."}}, {"method": "HSE06, with r²SCAN's change to the finer mesh in its energy", "charge": -2, "stable_for_fermi_levels_eV": [3.07, 4.25], "net_spin_μB": 2, "structure": "One Mg lies about midway between a 4-fold site of C and a 4-fold site of C, both empty, with 12 C at 2.06 to 2.66 Å. Its largest moments, in μB, are 0.25 on C, 0.25 on C, 0.25 on C, 0.25 on C, 0.25 on C and 0.25 on C.", "energy_eV": {"HSE06": -1407.023}, "of_which_Kumagai_Oba_correction_eV": 1.282, "nearest_atoms": ["Mg 0.00 0.00 0.00", "C 1.41 -0.55 -1.41", "C -1.41 0.55 1.41", "C 1.41 1.41 0.55", "C 0.55 -1.41 1.41", "C -0.55 1.41 -1.41", "C -1.41 -1.41 -0.55"]}, {"method": "HSE06, with r²SCAN's change to the finer mesh in its energy", "charge": -3, "stable_for_fermi_levels_eV": [4.25, 5.06], "net_spin_μB": 1, "structure": "One Mg lies about midway between a 4-fold site of C and a 4-fold site of C, both empty, with 12 C at 2.05 to 2.66 Å. Its largest moments, in μB, are 0.20 on C, 0.20 on C, 0.18 on C and 0.18 on C.", "energy_eV": {"HSE06": -1402.775}, "of_which_Kumagai_Oba_correction_eV": 2.815, "nearest_atoms": ["Mg 0.00 0.00 0.00", "C 1.40 -0.55 -1.40", "C -1.40 0.55 1.40", "C 1.39 1.41 0.55", "C -0.55 1.41 -1.40", "C -1.39 -1.42 -0.55", "C 0.55 -1.42 1.40"]}, {"method": "HSE06, with r²SCAN's change to the finer mesh in its energy", "charge": -4, "stable_for_fermi_levels_eV": [5.06, 5.3], "net_spin_μB": 0, "structure": "One Mg lies about midway between a 4-fold site of C and a 4-fold site of C, both empty, with 12 C at 2.06 to 2.66 Å.", "energy_eV": {"HSE06": -1397.716}, "of_which_Kumagai_Oba_correction_eV": 4.937, "nearest_atoms": ["Mg 0.00 0.00 0.00", "C 1.40 -0.56 1.40", "C 1.40 1.40 -0.56", "C -0.55 1.40 1.40", "C -1.40 -1.40 0.55", "C -1.40 0.55 -1.40", "C 0.55 -1.40 -1.40"]}], "search": {"charges_tried": [-6, -5, -4, -3, -2, -1, 0, 1, 2, 3, 4], "r2SCAN_relaxations_in_the_small_cell": 388, "r2SCAN_relaxations_in_the_main_cell": 29, "HSE06_relaxations": 15}, "host_crystal": {"lattice": "relaxed in r²SCAN", "primitive_cell_Å": ["0.0000 1.7800 -1.7800", "-1.7800 -1.7800 0.0000", "0.0000 1.7800 1.7800"], "atoms_Å": ["C -1.3350 0.4450 -1.3350", "C -0.4450 1.3350 1.3350"], "static_permittivity_in_r2SCAN_xx_yy_zz": [5.8, 5.8, 5.8], "supercells": {"small": {"atoms": 96, "nearest_image_Å": 8.7}, "main": {"atoms": 216, "nearest_image_Å": 10.7, "matrix": [[-3, 0, 3], [-3, 0, -3], [-3, -6, -3]], "k_point": [0.23, -0.23, -0.25]}, "large": {"atoms": 512, "nearest_image_Å": 14.2}}}, "notes_on_the_results": {"notes_with_values_in_HSE06_unless_they_name_another_method": ["Mg_C–v_C(+1) has another spin within 0.1 eV, so its spin is undecided.", "Mg_C–v_C(-1) has another spin within 0.1 eV, so its spin is undecided.", "Mg_C–v_C(-3) has a charge correction of 2.8 eV, so its energy is less sure.", "Mg_C–v_C(-4) has a charge correction of 4.9 eV, so its energy is less sure.", "v_C(0) has another spin within 0.1 eV, so its spin is undecided."]}, "run_times": ["search of many r²SCAN relaxations, four at a time, in the small cell, 16 runs (95 to 96 atoms): 279 to 909 s each on 16 vCPUs (AMD EPYC).", "r²SCAN relaxation, in the main cell, 33 runs: 29 to 235 s each on 8 vCPUs (AMD EPYC).", "HSE06 band edges, in the primitive cell (2 atoms): 8 s on 32 vCPUs (AMD EPYC).", "r²SCAN band edges, in the primitive cell, 2 runs (2 atoms): 6 to 27 s each on 32 vCPUs (AMD EPYC).", "HSE06 relaxation, in the main cell, 16 runs: 4 to 15 s each on one H100.", "r²SCAN single point, in the main cell on 2×2×2 k-points, 29 runs: 36 to 398 s each on 16 vCPUs (AMD EPYC, Intel Xeon).", "r²SCAN single point, in the main cell, 12 runs: 27 to 148 s each on 8 vCPUs (AMD EPYC, Intel Xeon).", "r²SCAN relaxation, in the large cell: 44 s on 32 vCPUs (AMD EPYC).", "r²SCAN relaxation, in the large cell, 6 runs: 6 to 14 s each on one H100."]}